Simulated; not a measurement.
{"formula": "Ti2ZnSn", "space_group": "I4/mmm", "property": "orbital make-up of the electronic states", "method": {"name": "r²SCAN, with Löwdin's projections of the states", "program": "our DFT code", "known_error": "In our tests on 61 crystals, our DFT code and VASP agreed within 0.05 eV on a centre and 1 point on a share nine times in ten, but another choice of orbitals often changes a share by 10 to 60% of itself, and typically moves a centre by 0.1 eV, or by 0.3 for an early metal's d and 0.7 for a metal's p."}, "notes": ["Our DFT code projects the states on free atoms' orbitals, made orthogonal by Löwdin's method, and our own script averages over energy, so counts and shares are approximate.", "A shell's centre is the mean energy of the middle 80% of its filled states, over all its element's atoms, and its marks are the means around their 10% and 90% points. Its count includes its share of the bonds, so a formally empty shell has one too.", "In our tests against measurement (in arXiv:1505.05245 and arXiv:2007.11150), r²SCAN put the d states of Zn and Cd 1.6 to 3.2 eV too high.", "Energies are from the Fermi level, and states are counted down to −17 eV. A shell may have gaps between its marks, so its centre is a mean and needn't be a level. Weight in a distant band can pull a mark far out, and the centre too.", "Densities of states are of both spins, and are converged to about 5%, except beside narrow peaks and in dips. Those at the Fermi level are averaged over about 0.1 eV, so beside a steep edge they take in its tail.", "The rest of the states lies in shells that aren't named, such as most elements' outer s, or in no orbital, as between the atoms. Most metals' empty p shells aren't projected on, so their neighbours' counts and shares take in part of that weight.", "These states are calculated without spin–orbit coupling, which would split Sn 5p."], "structure": {"cell": {"a": 4.054, "c": 8.283}, "sites": [["Ti", "4d", 0, 0.5, 0.25], ["Zn", "2a", 0, 0, 0], ["Sn", "2b", 0, 0, 0.5]], "relaxed_in": "r²SCAN", "starting_structure": "a calculated one from the Alexandria database"}, "values": {"filled_shells": {"Ti 3d": {"electrons_per_atom": 3.1, "centre_eV": -1.33, "lower_mark_eV": -4.2, "upper_mark_eV": -0.2}, "Zn 3d": {"electrons_per_atom": 9.9, "centre_eV": -7.47, "lower_mark_eV": -7.6, "upper_mark_eV": -7.3}, "Sn 5s": {"electrons_per_atom": 1.4, "centre_eV": -8.35, "lower_mark_eV": -9.9, "upper_mark_eV": -4.5}, "Sn 5p": {"electrons_per_atom": 3.5, "centre_eV": -3.36, "lower_mark_eV": -6.4, "upper_mark_eV": -1.2}}, "states_at_the_fermi_level_per_eV_per_atom": 0.69, "mean_states_per_eV_per_atom_in_ranges_from_the_fermi_level": {"−1.5 to 0 eV": 0.82, "−0.3 to 0 eV": 0.79, "0 to 0.3 eV": 0.55, "0 to 1.5 eV": 0.73}, "shares_at_the_fermi_level_percent": {"Ti 3d": 86, "Sn 5p": 6, "Zn 3d": 1, "the rest": 8}, "states_at_the_fermi_level_per_eV_per_atom_of_its_element": {"Ti 3d": 1.18, "Zn 3d": 0.018, "Sn 5s": 0.004, "Sn 5p": 0.16}}, "ground_state": {"method": "r²SCAN", "program": "our DFT code", "energy_above_hull_meV_per_atom": 66, "magnetic_order": "none"}, "notes_on_the_results": {"notes": ["Within 1.5 eV of the Fermi level the density of states, per eV and atom and averaged over about 0.1 eV, is highest (1.24) at the upper end of that range. Within 1.5 eV of the Fermi level it is lowest (0.45) at −1.05 eV."]}, "run_times": {"this_property": ["Our DFT code, r²SCAN single point with density of states (4 atoms, 10×10×10 k-mesh, 18×18×18 k-mesh for the density of states): 21 s on 4 vCPUs (AMD EPYC)."]}}